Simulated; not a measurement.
{"formula": "TiPd4Zn2In", "space_group": "P4/mmm", "property": "Bader charges", "method": {"name": "r²SCAN, with Bader's analysis of the density", "program": "our DFT code", "known_error": "In our tests on over 100 crystals, our DFT code's and VASP's mean charges of an element differed by 0.01 e in the median, and by about 0.3 e at most, in perchlorates, where our DFT code's match a calculation with all the electrons."}, "notes": ["Sites are numbered by element in the order of the structure's list, and are given only where an element's atoms differ by 0.05 e or more.", "A Bader charge is not an oxidation state: in a salt it's usually smaller, and in an alloy it also counts how the atoms share the space.", "Our own script averages the atoms' charges, and gives any maximum of the density on a bond between two like atoms of a non-metal or metalloid to those atoms.", "Electrons between the atoms, as in an electride, count as an atom's unless the density has a maximum there."], "values": {"mean_charges_e": {"Ti": 1.53, "Pd": -0.73, "Zn": 0.34, "In": 0.7}, "charges_of_unlike_sites_e": {"Zn1": 0.3, "Zn2": 0.39}, "mean_basin_volumes_Å3": {"Ti": 9.9, "Pd": 18.1, "Zn": 12.3, "In": 14.8}}, "structure": {"cell": {"a": 4.53, "c": 5.938}, "sites": [["Ti", "1a", 0, 0, 0], ["Pd", "4i", 0, 0.5, 0.2452], ["Zn", "1b", 0, 0, 0.5], ["Zn", "1c", 0.5, 0.5, 0], ["In", "1d", 0.5, 0.5, 0.5]], "relaxed_in": "r²SCAN", "starting_structure": "a calculated one from the Open Quantum Materials Database"}, "ground_state": {"method": "r²SCAN", "program": "our DFT code", "energy_above_hull_meV_per_atom": 48, "magnetic_order": "none"}, "run_times": {"this_property": ["Our DFT code, r²SCAN single point with Bader charges (8 atoms, 720 k-points): 31 s on 4 vCPUs (AMD EPYC)."]}}